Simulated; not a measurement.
{"series": "Core levels after a step on hydroxylated anatase TiO₂(001), with 4.7 terminal OH per nm²: first TiL₄ binds at O–H and loses L as HL; then the grafted group loses L as HL to another O–H; and in this step H₂O replaces the grafted group's L with OH, releasing HL", "what_changes": "the ligand L", "about": "These values are gathered from the members' own records, and the series may have further members that aren't given here. A pair of members is compared in the methods that have both. The methods disagree on it if two put it in opposite orders, each by more than any stated margin, and it's otherwise too close to tell if one is within that margin. Signs are counted likewise. A percentage is null where the mean size is within the margin. Agreement between methods doesn't show that they're right.", "quantities": [{"quantity": "Ti 2p3/2 binding energy from the clean face's vacuum level, in eV", "methods_and_checks": ["Plane-wave PAW DFT in VASP 6.6.1, as the difference of total energies with and without a core hole, corrected on a surface for the hole's periodic images. Each functional takes the same structure, which r²SCAN+rVV10 in our DFT code relaxed, mostly from a learned potential's proposal. Each element's binding energies are tied to one measured line, so the functionals' agreement on their size shows little, and it's their changes between members that test them. The runs have a frozen core, and on our test molecules r²SCAN's 2p shifts of Al, Si, P and S were on average 6 to 7% larger than all-electron PySCF's, by up to 0.6 eV, and some metals' were off by as large a share or more. A small shift whose initial- and final-state parts nearly cancel can be off by a larger one. A member with unlike atoms of an element gives the sort that its note names. Unless the quantity names an element, that atom can be of another element from one member to the next, as the one that binds comes first. Outside metals each face has its own zero, its vacuum level, so a change of binding energy between faces includes that of their potentials, and spectra wouldn't show it as it stands. Members can differ in their site and coverage, and their own records have the known errors."], "members": [{"member": "Cl", "note": "2p3/2 of Ti in ClHOTi, bonded to O and Cl, and to 2 O of the surface; its sort is unchecked against measurements", "r²SCAN": 463.04, "HSE06": 463.19, "PBEsol": 462.64}, {"member": "NMe₂", "note": "2p3/2 of Ti in C2H8NOTi, bonded to O and N, and to 2 O of the surface; its own record has a doubt; its sort is unchecked against measurements. Its energy was slow to settle, probably as electrons drifted into a level that the hole pulls down, so every functional's value may include some or all of that transfer.", "HSE06": 463.46, "PBEsol": 462.86}, {"member": "OiPr", "note": "2p3/2 of Ti in C3H8O2Ti, bonded to 2 O, and to 2 O of the surface; its sort is unchecked against measurements", "r²SCAN": 462.77, "HSE06": 462.95, "PBEsol": 462.41}]}, {"quantity": "O 1s binding energy from the clean face's vacuum level, in eV", "methods_and_checks": ["Plane-wave PAW DFT in VASP 6.6.1, as the difference of total energies with and without a core hole, corrected on a surface for the hole's periodic images. Each functional takes the same structure, which r²SCAN+rVV10 in our DFT code relaxed, mostly from a learned potential's proposal. Each element's binding energies are tied to one measured line, so the functionals' agreement on their size shows little, and it's their changes between members that test them. The runs have a frozen core, and on our test molecules r²SCAN's 2p shifts of Al, Si, P and S were on average 6 to 7% larger than all-electron PySCF's, by up to 0.6 eV, and some metals' were off by as large a share or more. A small shift whose initial- and final-state parts nearly cancel can be off by a larger one. A member with unlike atoms of an element gives the sort that its note names. Unless the quantity names an element, that atom can be of another element from one member to the next, as the one that binds comes first. Outside metals each face has its own zero, its vacuum level, so a change of binding energy between faces includes that of their potentials, and spectra wouldn't show it as it stands. Members can differ in their site and coverage, and their own records have the known errors."], "members": [{"member": "Cl", "note": "1s of O in ClHOTi, bonded to H and Ti; its sort is unchecked against measurements", "r²SCAN": 536.85, "HSE06": 536.88, "PBEsol": 536.84}, {"member": "NMe₂", "note": "1s of O in C2H8NOTi, bonded to H and Ti; its own record has a doubt; its sort is unchecked against measurements", "r²SCAN": 537.6, "HSE06": 537.66, "PBEsol": 537.54}, {"member": "OiPr", "note": "1s of O in C3H8O2Ti, bonded to H and Ti; its sort is unchecked against measurements", "r²SCAN": 536.55, "HSE06": 536.59, "PBEsol": 536.54}], "agreement": {"margin": 0.1, "all methods": {"on_each_member's_sign": {"agree": 3, "disagree": 0}, "on_each_pair's_order": {"agree": 3, "disagree": 0}}, "HSE06 against r²SCAN": {"on_each_member's_sign": {"agree": 3, "disagree": 0}, "on_each_pair's_order": {"agree": 3, "disagree": 0}, "mean_difference": 0.0433, "mean_absolute_difference_as_percent_of_the_mean_size": 0.0, "mean_absolute_difference_in_changes_between_members_as_percent_of_their_mean_size": 2.9}, "PBEsol against r²SCAN": {"on_each_member's_sign": {"agree": 3, "disagree": 0}, "on_each_pair's_order": {"agree": 3, "disagree": 0}, "mean_difference": -0.0267, "mean_absolute_difference_as_percent_of_the_mean_size": 0.0, "mean_absolute_difference_in_changes_between_members_as_percent_of_their_mean_size": 4.8}}}, {"quantity": "shift from the substrate's own line, of a surface atom that the species has changed, in eV", "methods_and_checks": ["Plane-wave PAW DFT in VASP 6.6.1, as the difference of total energies with and without a core hole, corrected on a surface for the hole's periodic images. Each functional takes the same structure, which r²SCAN+rVV10 in our DFT code relaxed, mostly from a learned potential's proposal. Each element's binding energies are tied to one measured line, so the functionals' agreement on their size shows little, and it's their changes between members that test them. The runs have a frozen core, and on our test molecules r²SCAN's 2p shifts of Al, Si, P and S were on average 6 to 7% larger than all-electron PySCF's, by up to 0.6 eV, and some metals' were off by as large a share or more. A small shift whose initial- and final-state parts nearly cancel can be off by a larger one. A member with unlike atoms of an element gives the sort that its note names. Unless the quantity names an element, that atom can be of another element from one member to the next, as the one that binds comes first. Outside metals each face has its own zero, its vacuum level, so a change of binding energy between faces includes that of their potentials, and spectra wouldn't show it as it stands. Members can differ in their site and coverage, and their own records have the known errors."], "members": [{"member": "Cl", "note": "1s of surface O bonded to Ti, and to Ti of the species; its sort is unchecked against measurements", "r²SCAN": 0.31, "HSE06": 0.25, "PBEsol": 0.32}, {"member": "NMe₂", "note": "1s of surface O bonded to Ti, and to Ti of the species; its own record has a doubt; its sort is unchecked against measurements", "r²SCAN": 0.6, "HSE06": 0.56, "PBEsol": 0.59}, {"member": "OiPr", "note": "1s of surface O bonded to Ti, and to Ti of the species; its sort is unchecked against measurements", "r²SCAN": 0.18, "HSE06": 0.11, "PBEsol": 0.19}], "agreement": {"margin": 0.1, "all methods": {"on_each_member's_sign": {"agree": 3, "disagree": 0}, "on_each_pair's_order": {"agree": 3, "disagree": 0}}, "HSE06 against r²SCAN": {"on_each_member's_sign": {"agree": 3, "disagree": 0}, "on_each_pair's_order": {"agree": 3, "disagree": 0}, "mean_difference": -0.0567, "mean_absolute_difference_as_percent_of_the_mean_size": 15.6, "mean_absolute_difference_in_changes_between_members_as_percent_of_their_mean_size": 7.1}, "PBEsol against r²SCAN": {"on_each_member's_sign": {"agree": 3, "disagree": 0}, "on_each_pair's_order": {"agree": 3, "disagree": 0}, "mean_difference": 0.00333, "mean_absolute_difference_as_percent_of_the_mean_size": 2.8, "mean_absolute_difference_in_changes_between_members_as_percent_of_their_mean_size": 4.8}}}, {"quantity": "C 1s binding energy from the clean face's vacuum level, in eV", "methods_and_checks": ["Plane-wave PAW DFT in VASP 6.6.1, as the difference of total energies with and without a core hole, corrected on a surface for the hole's periodic images. Each functional takes the same structure, which r²SCAN+rVV10 in our DFT code relaxed, mostly from a learned potential's proposal. Each element's binding energies are tied to one measured line, so the functionals' agreement on their size shows little, and it's their changes between members that test them. The runs have a frozen core, and on our test molecules r²SCAN's 2p shifts of Al, Si, P and S were on average 6 to 7% larger than all-electron PySCF's, by up to 0.6 eV, and some metals' were off by as large a share or more. A small shift whose initial- and final-state parts nearly cancel can be off by a larger one. A member with unlike atoms of an element gives the sort that its note names. Unless the quantity names an element, that atom can be of another element from one member to the next, as the one that binds comes first. Outside metals each face has its own zero, its vacuum level, so a change of binding energy between faces includes that of their potentials, and spectra wouldn't show it as it stands. Members can differ in their site and coverage, and their own records have the known errors."], "members": [{"member": "NMe₂", "note": "1s of C in C2H8NOTi, bonded to 3 H and N; its own record has a doubt; its sort is unchecked against measurements", "r²SCAN": 292.14, "HSE06": 292.25, "PBEsol": 292.03}, {"member": "OiPr", "note": "1s of C in C3H8O2Ti, bonded to H, O and 2 C; its sort is unchecked against measurements", "r²SCAN": 291.59, "HSE06": 291.68, "PBEsol": 291.61}], "agreement": {"margin": 0.1, "all methods": {"on_each_member's_sign": {"agree": 2, "disagree": 0}, "on_each_pair's_order": {"agree": 1, "disagree": 0}}, "HSE06 against r²SCAN": {"on_each_member's_sign": {"agree": 2, "disagree": 0}, "on_each_pair's_order": {"agree": 1, "disagree": 0}, "mean_difference": 0.1, "mean_absolute_difference_as_percent_of_the_mean_size": 0.0, "mean_absolute_difference_in_changes_between_members_as_percent_of_their_mean_size": 3.6}, "PBEsol against r²SCAN": {"on_each_member's_sign": {"agree": 2, "disagree": 0}, "on_each_pair's_order": {"agree": 1, "disagree": 0}, "mean_difference": -0.045, "mean_absolute_difference_as_percent_of_the_mean_size": 0.0, "mean_absolute_difference_in_changes_between_members_as_percent_of_their_mean_size": 23.6}}}]}